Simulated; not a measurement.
{"formula": "Co4GaGe3", "space_group": "R3", "property": "electric field gradients and quadrupole couplings", "method": {"name": "r²SCAN", "program": "dft", "known_error": "In our tests on 74 crystals, none a known magnet or with a U, 83 quadrupole couplings lay typically 10% from the measured ones, but small ones can be far off, and in four salts with nearly degenerate d orbitals Fe's Mössbauer splittings were mostly 1.6 to 3 times too large."}, "notes": ["The gradients are for atoms at rest. Vzz is the tensor's principal value of largest size. A coupling is the size of eQVzz/h, for the isotope's tabulated quadrupole moment Q (Stone, IAEA, INDC(NDS)-0833, 2021). A site's number counts its element's sites in the structure's order.", "The gradients are those of the magnetic state, whose order, uneven filling of the orbitals or slight distortion can give a site a gradient or an asymmetry that the structure's symmetry forbids. Where it makes a site's atoms differ, the largest is given. An NQR line leaves out the hyperfine field of that order, which would split it.", "The remaining notes are on the crystal's structure and ground state.", "r²SCAN puts the magnetic metals Cr, Fe and Co too low in energy beside many of their compounds, so one that has been made can seem unstable, most of all where that element is among its competing phases.", "r²SCAN can give a metal moments that are too large, or that the real one lacks, and can choose the wrong order."], "caution": "Some of these results are doubtful; see the notes after them.", "structure": {"cell": {"a": 6.487, "c": 8.068}, "sites": [["Co", "3a", 0, 0, 0], ["Co", "9b", 0.0124, 0.2566, 0.4792], ["Ga", "3a", 0, 0, 0.7016], ["Ge", "9b", 0.1021, 0.713, 0.913]], "relaxed_in": "r²SCAN", "starting_structure": "a calculated one from the Materials Project"}, "values": {"sites": {"Co1": {"Vzz_1e21_V_per_m2": 3.57, "asymmetry": 0.0, "isotope": "59Co", "quadrupole_coupling_size_MHz": 36.2, "highest_NQR_line_MHz": 7.76}, "Co2": {"Vzz_1e21_V_per_m2": 4.46, "asymmetry": 0.48, "isotope": "59Co", "quadrupole_coupling_size_MHz": 45.3, "highest_NQR_line_MHz": 9.48}, "Ga": {"Vzz_1e21_V_per_m2": -5.34, "asymmetry": 0.0, "Vzz_axis": "along c (towards a neighbouring Co)", "isotope": "69Ga", "quadrupole_coupling_size_MHz": 22.1, "highest_NQR_line_MHz": 11.0}, "Ge": {"Vzz_1e21_V_per_m2": -7.66, "asymmetry": 0.14, "isotope": "73Ge", "quadrupole_coupling_size_MHz": 36.3, "highest_NQR_line_MHz": 6.04}}}, "ground_state": {"method": "r²SCAN", "program": "dft", "energy_above_hull_meV_per_atom": 39, "magnetic_order": "ferromagnetic"}, "notes_on_the_results": {"notes": ["By Löwdin's projections, Ga's p orbital along the axis of Vzz holds 0.88 electrons, and the two across it 0.77 each on average. These counts move charge from anions to cations, so they compare only between sites with like neighbours, and to about 0.03 electron. In our tests an imbalance of under 0.2 electron followed the gradient poorly.", "At Co1, Co2 and Ge, a coarser mesh of k-points may change the gradient by up to a quarter, or by 0.04 × 10²¹ V/m² where it is small."]}, "run_times": {"this_property": ["r²SCAN single point with electric field gradients, 2 runs (8 atoms, spin-polarised): 80 s (2,000 k-points) and 3.5 min (4,394 k-points) on 16 vCPUs (AMD EPYC).", "r²SCAN single point (8 atoms, 896 k-points, spin-polarised): 53 s on 16 vCPUs (AMD EPYC).", "Together these used 91 vCPU-minutes."]}}